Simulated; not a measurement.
{"formula": "CrPO4", "space_group": "Cmcm", "property": "band gap and magnetic moments under pressure", "method": {"name": "r²SCAN+U (U = 1 eV on Cr), from cells of slightly less and more volume with the shape and atoms relaxed, at 0 K", "program": "dft", "known_error": "In our tests of r²SCAN on nine mostly stiff crystals without moments, the gap's dE/d ln V was on average 1.0 eV from the measured one and its dE/dP 7 meV per GPa, though a soft crystal's error per GPa can be many times that, and those tests say nothing of a magnet's slopes."}, "notes": ["The remaining notes are on the crystal's structure and ground state.", "In our tests on oxides, the gap in r²SCAN with a U missed measured ones by 0.5 eV on average, and was about as often too wide as too narrow.", "r²SCAN+U can choose the wrong magnetic order, or give one to a crystal that really has none."], "structure": {"cell": {"a": 5.184, "b": 7.79, "c": 6.134}, "sites": [["Cr", "4a", 0, 0, 0], ["P", "4c", 0, 0.3496, 0.25], ["O", "8f", 0, 0.2459, 0.0429], ["O", "8g", 0.2454, 0.4697, 0.25]], "relaxed_in": "r²SCAN+U (U = 1 eV on Cr)", "starting_structure": "a calculated one from the Materials Project"}, "values": {"gap_slope_with_pressure_meV_per_GPa": 29.9, "gap_slope_with_log_volume_eV": -3.73, "least_direct_gap_slope_with_log_volume_eV": -4.02, "log_moment_slope_with_log_volume": 0.13, "hydrostatic_bulk_modulus_GPa": 125}, "ground_state": {"method": "r²SCAN+U", "program": "dft", "energy_above_hull_meV_per_atom": 0, "band_gap_eV": 2.48, "magnetic_order": "antiferromagnetic"}, "notes_on_the_results": {"notes": ["With 2% less and more volume (steps of 0.02 in ln V), and the shape and atoms relaxed, in the same magnetic order, the pressure changes by +2.59 and −2.40 GPa, which is a bulk modulus of 125 GPa. Each 1% of volume changes a by 0.09%, b by 0.43% and c by 0.49%.", "The r²SCAN+U gap changes by +74 meV when squeezed and by −76 meV when stretched, so dE/d ln V is −3.73 eV and dE/dP is 29.9 meV per GPa.", "The least direct gap changes by +79 meV when squeezed and by −82 meV when stretched, so its dE/d ln V is −4.02 eV and its dE/dP is 32.3 meV per GPa.", "The integral of the spin density's size, which is 0.52 μB per atom, changes by −0.26% when squeezed and by +0.27% when stretched, so d ln m/d ln V is 0.13."]}, "run_times": {"this_property": ["r²SCAN+U relaxation in a fixed cell, 6 runs (12 atoms, 320 k-points, spin-polarised): from 12 s (1 step) to 28 s (5 steps) on 16 vCPUs (AMD EPYC), summing to 1.9 min.", "r²SCAN+U single point with band energies, 3 runs (12 atoms, 320 k-points, spin-polarised): from 12 s to 13 s (both of those: bands at 65 k-points) on 16 vCPUs (AMD EPYC), summing to 38 s.", "Together these used 41 vCPU-minutes."]}}